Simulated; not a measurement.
{"formula": "LaRu4Sb12", "space_group": "Im-3", "property": "surface energy and work function", "of": {"face": "(1 0 0)", "terminations": ["LaSb4, with 4 Sb at 1.48 Å beneath it as cut", "4 Sb, with 4 Ru at 0.85 Å beneath it as cut"]}, "method": {"name": "r²SCAN on a slab", "program": "dft", "known_error": "In our r²SCAN tests, work functions were 0.2 eV too low on average and up to 0.7 (37 faces of 16 crystals), and five elements' mean surface energies within 21% of measurement; compounds' are untested."}, "notes": ["The surface stress is rough: in our test on one face of a metal, it went from 0.8 to 1.9 N/m with the mesh and the thickness.", "The slab's two sides differ, so its energy and stress are their means, and any pair of numbers is in the order of the terminations.", "The slab is bare and stoichiometric. A learned potential (PET-OMat) chose its cut and starting positions, from which r²SCAN relaxed it, with its middle held. A reconstruction may have been missed, and no other thickness was tried.", "The values leave out spin–orbit coupling."], "structure": {"cell": {"a": 9.337}, "sites": [["La", "2a", 0, 0, 0], ["Ru", "8c", 0.25, 0.25, 0.25], ["Sb", "24g", 0, 0.1582, 0.3413]], "relaxed_in": "r²SCAN", "starting_structure": "a calculated one from the Materials Project", "slab": {"atoms": 51, "thickness_A": 14.0, "surface_cell": {"a": 9.34, "b": 9.34, "gamma": 90.0}}}, "values": {"mean_surface_energy_J_per_m2": 0.93, "work_function_eV": [4.39, 4.64], "mean_tensile_surface_stress_averaged_over_directions_N_per_m": 0.2, "outer_atoms_move_out_from_slab_middle_A": [{"La": -0.48, "Sb": 0.1}, {"Sb": -0.16}]}, "ground_state": {"method": "r²SCAN", "program": "dft", "energy_above_hull_meV_per_atom": 0, "magnetic_order": "none"}, "notes_on_the_results": {"notes": ["The cut breaks 4.6 La–Sb (3.51 Å), 4.6 Ru–Sb (2.63 Å) and 4.6 Sb–Sb (2.95 to 2.96 Å) bonds per nm², for the two new faces together.", "The remaining notes are on the crystal's structure and ground state.", "The ground state's Fermi level lies about 0.7 eV below a gap of about 0.4 eV, with 1 hole between them for every 17 atoms."]}, "run_times": {"this_property": ["The learned potential PET-OMat, first guess at the structure, which DFT may not use (17 atoms): 7 s on 4 vCPUs (Intel Xeon).", "The learned potential PET-OMat, screening and relaxations of candidate slabs, 3 runs (at most 112 atoms): from 96 s (1 face) to 3.5 min (8 faces) on 16 vCPUs (AMD EPYC), summing to 7.0 min.", "r²SCAN relaxation in a fixed cell, 5 runs (cell with vacuum): from 82 s (34 atoms, 25 k-points, 7 steps) to 2.7 min (51 atoms, 15 k-points, 6 steps) on 16 vCPUs, summing to 12 min.", "r²SCAN single point, 9 runs: from 52 s (17 atoms, 504 k-points) to 3.0 min (51 atoms, 35 k-points, cell with vacuum) on 16 vCPUs, summing to 17 min.", "Together these used 9.6 vCPU-hours.", "These runs were for 5 cuts of its faces together."]}}